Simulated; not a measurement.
{"what": "The passage of one Sb atom through monolayer 1T-HfSe₂ with one Se vacancy in the upper face.", "series": ["Metals through monolayer 1T-HfSe₂ with one Se vacancy in the upper face (the metal changes)", "Sb through openings in monolayer 1T-HfSe₂ (the opening changes)", "Sb through sheets with one chalcogen vacancy in the upper face (the sheet changes)"], "method": "Plane-wave PAW DFT in our DFT code, with a smooth cutoff about 450 eV, Gaussian smearing of 0.01 eV, a dipole correction and a search for lower electronic states at each minimum and top. Structures, and every value that names no other method, are from r²SCAN+rVV10 on Γ alone, at its own lattice constant. The values of HSE06+rVV10, rev-vdW-DF2, RPBE are single points at those structures, and not their own minima or saddles. HSE06's rVV10 has our DFT code's own fitted damping. RPBE has no dispersion. Each value under energies includes the change that r²SCAN+rVV10 gave on a Γ-centred 3×3 k-mesh. The periodic cell is neutral, with one guest, and the sheet free-standing, with no substrate, metal film or field. Energies are static, with no zero-point or thermal terms, and with collinear spin and no spin–orbit coupling.", "search": "The learned potential PET-MAD-S 1.6 proposed the structures: it dropped the atom on up to ten spots of each face (or of one, where they're alike) and put it at 16 random places in the sheet, all within 2.8 Å of the defect's middle, and relaxed 14 ways through, of which 1 had its minima relaxed in DFT. The minima and tops given here were then relaxed in r²SCAN+rVV10, with every atom free and the cell fixed, the tops by a climbing elastic band. The atom was also dropped into the widest channel in r²SCAN+rVV10 itself. The path is the lowest over all those hops, which may be joined through copies by symmetry. Hops that looked far lower than the highest weren't climbed. No path was tried on which the atom stays behind in place of one of the sheet's, so a lower route may exist.", "lab_check": "The barriers are unchecked, as we found no measured one for a metal's passage through a known opening. Against related measurements, mostly on supported sheets or bulk crystals, r²SCAN+rVV10 missed two of our marks. Taking a top under the free atom's energy plus 0.3 eV as passable, it gave 4 of 5 reported outcomes (3 of them inferred with DFT's help), but not the only one that was blocked, Au at bilayer silica. For K on graphene it gave a binding 46% (0.46 eV) stronger, and a height just over 7% lower, than those on graphite, against marks of 25% and 7%. It met our marks on 6 bond lengths in graphene's holes (1.2% off on average; 4 are EXAFS fits of N-doped carbon powders) and on adatoms' sites and magnetism (5 of 6 right, but not Co's site).", "known_errors": "The search can miss a lower path or minimum. A second one, with other random starts and twice the effort, moved 5 of 58 random cases' barriers by over 0.1 eV: one down by 0.4 eV (53%), and four up by 8 to 14%. Another learned potential led DFT to a barrier over 0.1 eV lower in 2 of 27 (by 4 to 5%), and to such a deeper minimum in 1 of 28 (by 7% of its binding). Cells about twice as large moved 10 barriers by 0.05 eV on average (1.5% of their mean, but 45% of the smallest), and their binding energies by up to 7%, though the cases that depend most on the k-mesh weren't among them. In 4 cases VASP, on the same structures, differed by up to 0.02 eV in the barrier (at most 8%) and up to 0.13 eV in the binding energy (29% of that one).", "definitions": "A minimum counts if the guest has pulled none of the sheet's atoms from its place and lies within 3.6 Å of the defect's axis, or else only where no other was found. A landing is the lowest such one that an atom dropped from that side relaxed into, which can lie within the sheet, or at which the proposed paths stopped at over 2.1 Å from the middle on that side, if the way from there has the same top. A barrier is the path's top over that landing, so it leaves out the energy to get away again afterwards. The binding energy is the free atom's and the empty sheet's, less that of the deepest minimum that counts, which needn't lie on the path. A height is over the sheet's middle plane, as that lies about the atom. The solid metal is rhombohedral Sb.", "doubts": ["Some of these results are doubtful; see the notes after them."], "empty_sheet": {"cell": "Hf16Se31", "unstrained_lattice_constant_A": 3.755, "faces_are_alike": false, "widest_straight_channel_radius_to_the_nuclei_A": 2.09, "cell_moment_muB": {"r²SCAN+rVV10": 0.0, "HSE06+rVV10": 0.0, "rev-vdW-DF2": 0.0, "RPBE": 0.0}, "highest_filled_and_lowest_empty_level_from_the_upper_vacuum_eV": {"r²SCAN+rVV10": [-4.99, -4.84], "HSE06+rVV10": [-5.04, -4.71]}, "about": "This is the lowest form that was found from starts near the plain cut. One whose atoms have hopped to other sites could be lower.", "largest_move_as_the_opening_relaxed_A": 0.43}, "free_atom_moment_muB": {"r²SCAN+rVV10": 3.0, "HSE06+rVV10": 3.0, "rev-vdW-DF2": 3.0, "RPBE": 3.0}, "energies": {"barrier_from_above_eV": {"r²SCAN+rVV10": 4.13, "HSE06+rVV10": 4.04, "rev-vdW-DF2": 3.52, "RPBE": 3.5}, "barrier_from_below_eV": {"r²SCAN+rVV10": 1.2, "HSE06+rVV10": 1.04, "rev-vdW-DF2": 1.11, "RPBE": 1.28}, "binding_energy_eV": {"r²SCAN+rVV10": 3.44, "HSE06+rVV10": 3.67, "rev-vdW-DF2": 3.23, "RPBE": 2.37}, "top_over_the_free_atom_eV": {"r²SCAN+rVV10": 0.69, "HSE06+rVV10": 0.37, "rev-vdW-DF2": 0.29, "RPBE": 1.14}, "deepest_minimum_over_the_solid_metal_eV": {"r²SCAN+rVV10": -0.65}, "top_over_the_solid_metal_eV": {"r²SCAN+rVV10": 3.48}, "deepest_minimum_over_an_adatom_on_the_perfect_sheet_eV": {"r²SCAN+rVV10": -3.08, "HSE06+rVV10": -3.14, "rev-vdW-DF2": -2.45, "RPBE": -2.33}, "top_over_an_adatom_on_the_perfect_sheet_eV": {"r²SCAN+rVV10": 1.05, "HSE06+rVV10": 0.9, "rev-vdW-DF2": 1.08, "RPBE": 1.17}}, "agreement": {"barrier_from_above": "The 4 functionals span 0.63 eV (15% of r²SCAN+rVV10's value), and agree on the sign.", "binding_energy": "The 4 functionals span 1.30 eV (38% of r²SCAN+rVV10's value), and agree on the sign.", "top_over_the_free_atom": "The 4 functionals span 0.85 eV (123% of r²SCAN+rVV10's value), and agree on the sign."}, "rates": {"about": "log₁₀ of the passages a second of an atom at the upper landing, by Arrhenius's law with an assumed, and not calculated, attempt frequency of 10¹³ per second. It leaves out getting away on the far side, and the atom's leaving by easier ways.", "at_100_C": {"r²SCAN+rVV10": -42.8, "HSE06+rVV10": -41.6, "rev-vdW-DF2": -34.5, "RPBE": -34.3, "spread_in_decades": 8.5}, "at_400_C": {"r²SCAN+rVV10": -17.9, "HSE06+rVV10": -17.2, "rev-vdW-DF2": -13.4, "RPBE": -13.2, "spread_in_decades": 4.7}}, "landing_from_above": {"height_A": 1.97, "nearest_neighbours_A": {"Hf": [2.9, 2.9, 3.0]}, "guest_hirshfeld_moment_muB": 0.38, "guest_bader_charge_e": -0.76, "largest_move_of_a_sheet_atom_A": 0.43, "cell_moment_muB": {"r²SCAN+rVV10": 1.0, "HSE06+rVV10": 1.0, "rev-vdW-DF2": 1.0, "RPBE": 1.0}, "about_the_moments": "On the finer k-mesh r²SCAN+rVV10 gives the cell 0.56 μB, so these moments, and the splitting of any levels, come partly from the coarser one.", "highest_filled_and_lowest_empty_level_from_the_upper_vacuum_eV": {"r²SCAN+rVV10": [-5.51, -5.25], "HSE06+rVV10": [-5.73, -5.18]}}, "landing_from_below": {"height_A": -3.24, "nearest_neighbours_A": {"Se": [2.55], "Hf": [3.01]}, "guest_hirshfeld_moment_muB": 0.79, "guest_bader_charge_e": 0.21, "largest_move_of_a_sheet_atom_A": 0.4, "cell_moment_muB": {"r²SCAN+rVV10": 1.0, "HSE06+rVV10": 1.0, "rev-vdW-DF2": 1.0, "RPBE": 1.0}, "highest_filled_and_lowest_empty_level_from_the_upper_vacuum_eV": {"r²SCAN+rVV10": [-4.96, -4.83], "HSE06+rVV10": [-5.01, -4.71]}}, "top_of_the_path": {"height_A": -0.9, "nearest_neighbours_A": {"Se": [2.68, 2.68], "Hf": [2.72, 2.98, 2.98]}, "guest_hirshfeld_moment_muB": 0.0, "guest_bader_charge_e": -0.38, "sheet_bonds_opened": ["Hf–Se from 2.64 to 4.19 Å", "Hf–Se from 2.64 to 4.19 Å"], "largest_move_of_a_sheet_atom_A": 1.09, "cell_moment_muB": {"r²SCAN+rVV10": 1.0, "HSE06+rVV10": 1.0, "rev-vdW-DF2": 1.0, "RPBE": 1.0}, "about_the_moments": "On the finer k-mesh r²SCAN+rVV10 gives the cell 0.33 μB, so these moments, and the splitting of any levels, come partly from the coarser one.", "highest_filled_and_lowest_empty_level_from_the_upper_vacuum_eV": {"r²SCAN+rVV10": [-5.01, -4.88], "HSE06+rVV10": [-5.07, -4.76]}, "energy_of_bending_the_sheet_alone_eV": 4.2}, "path": {"about": "From above to below, in r²SCAN+rVV10, without the finer mesh. Energies count from the landing from above, and the images' include the smearing's entropy.", "steps": [{"minimum_eV": 0.0, "height_A": 1.97, "nearest_neighbours_A": {"Hf": [2.9, 2.9, 3.0]}}, {"hop": "climbed", "top_eV": 3.23, "images_height_A": [1.97, 1.42, 0.53, 0.0, -0.9, -2.01, -2.56, -2.05, -1.82], "images_eV": [0.0, 0.89, 2.34, 2.45, 3.23, 2.83, 2.47, 2.34, 2.42], "images_cell_moment_muB": [1.0, 1.0, 1.0, 1.0, 1.0, 1.0, 1.0, 1.0, 1.0], "its_dips_relaxed": [{"minimum_eV": 2.31, "height_A": -1.97, "nearest_neighbours_A": {"Se": [2.53], "Hf": [2.84, 2.91]}}]}, {"minimum_eV": 2.42, "height_A": -1.82, "nearest_neighbours_A": {"Se": [2.52], "Hf": [2.89, 2.9, 3.22]}}, {"hop": "climbed", "top_eV": 2.65, "images_height_A": [-1.82, -1.97, -2.23, -2.59, -2.48, -2.62, -2.82, -3.12, -3.1], "images_eV": [2.42, 2.31, 2.46, 2.47, 2.49, 2.45, 2.65, 2.26, 2.2], "images_cell_moment_muB": [1.0, 1.0, 1.0, 1.0, 1.0, 1.0, 1.0, 1.0, 1.0], "its_dips_relaxed": [{"minimum_eV": 2.31, "height_A": -1.96, "nearest_neighbours_A": {"Se": [2.53], "Hf": [2.84, 2.91]}}]}, {"minimum_eV": 2.2, "height_A": -3.1, "nearest_neighbours_A": {"Se": [2.6, 2.6], "Hf": [3.01]}}, {"hop": "climbed", "top_eV": 2.25, "images_height_A": [-3.1, -3.11, -3.15, -3.21, -3.24], "images_eV": [2.2, 2.25, 2.21, 2.17, 2.16], "images_cell_moment_muB": [1.0, 1.0, 1.0, 1.0, 1.0]}, {"minimum_eV": 2.16, "height_A": -3.24, "nearest_neighbours_A": {"Se": [2.55], "Hf": [3.01]}}], "crosses_this_far_from_the_axis_A": 0.9}, "structures": {"about": "Cartesian positions in Å, from r²SCAN+rVV10, of the guest and of 24 of the sheet's atoms about its way.", "cell": [[15.019, 0.0, 0.0], [-7.51, 13.007, 0.0], [0.0, 0.0, 17.0]], "empty": ["Hf -2.17 1.26 -0.26", "Se -1.81 -1.05 -1.49", "Se -1.87 3.17 1.50", "Se -3.93 2.27 -1.70", "Hf 0.00 -2.51 -0.26", "Se 1.81 -3.20 1.50", "Se 0.00 -4.53 -1.70", "Hf 2.18 1.26 -0.26", "Se 3.68 0.04 1.50", "Se 1.81 -1.05 -1.49", "Hf 0.00 4.35 0.00", "Se 1.87 3.17 1.50", "Se 0.00 2.10 -1.49", "Se -1.89 5.42 -1.53", "Hf 3.77 -2.18 0.00", "Se 3.75 -4.35 -1.53", "Hf 5.71 1.07 0.06", "Se 5.64 -1.08 -1.53", "Hf 3.78 4.41 0.06", "Se 3.93 2.27 -1.70", "Se 1.89 5.42 -1.53", "Se -3.68 0.04 1.50", "Hf -3.77 -2.18 0.00", "Se -1.81 -3.20 1.50"], "landing_from_above": ["Sb 0.06 -0.04 1.95", "Hf -1.89 1.08 -0.04", "Se -1.89 -1.09 -1.58", "Se -1.84 3.22 1.55", "Se -3.76 2.17 -1.54", "Hf -0.01 -2.15 -0.03", "Se 1.87 -3.22 1.56", "Se 0.02 -4.37 -1.55", "Hf 1.86 1.10 -0.02", "Se 3.75 -0.01 1.56", "Se 1.87 -1.08 -1.56", "Hf 0.02 4.34 -0.01", "Se 1.88 3.28 1.54", "Se 0.00 2.17 -1.57", "Se -1.90 5.42 -1.55", "Hf 3.77 -2.18 -0.02", "Se 3.75 -4.34 -1.55", "Hf 5.60 1.09 0.02", "Se 5.63 -1.07 -1.56", "Hf 3.75 4.35 -0.01", "Se 3.79 2.17 -1.56", "Se 1.88 5.42 -1.58", "Se -3.72 -0.01 1.55", "Hf -3.75 -2.19 -0.01", "Se -1.91 -3.27 1.54"], "landing_from_below": ["Sb 1.90 0.32 -3.51", "Hf -2.18 1.29 -0.22", "Se -1.82 -1.04 -1.45", "Se -1.85 3.18 1.53", "Se -3.94 2.29 -1.64", "Hf -0.14 -2.56 -0.16", "Se 1.82 -3.10 1.46", "Se -0.03 -4.55 -1.63", "Hf 2.19 1.24 -0.67", "Se 3.58 0.09 1.28", "Se 1.80 -1.30 -1.54", "Hf 0.01 4.33 -0.03", "Se 1.88 3.04 1.31", "Se -0.14 2.18 -1.62", "Se -1.92 5.44 -1.53", "Hf 3.92 -2.22 0.01", "Se 3.76 -4.37 -1.51", "Hf 5.70 1.10 0.03", "Se 5.67 -1.08 -1.57", "Hf 3.77 4.37 0.03", "Se 4.13 2.40 -1.80", "Se 1.89 5.45 -1.56", "Se -3.68 0.05 1.54", "Hf -3.79 -2.17 0.04", "Se -1.87 -3.25 1.60"], "top_of_the_path": ["Sb 0.77 0.44 -1.01", "Hf -2.10 1.13 -0.57", "Se -2.13 -1.23 -1.93", "Se -1.87 3.02 1.37", "Se -4.01 2.29 -1.76", "Hf -0.07 -2.38 -0.57", "Se 1.68 -3.13 1.37", "Se -0.03 -4.62 -1.76", "Hf 2.58 1.49 0.72", "Se 3.99 -0.21 1.84", "Se 2.09 -1.68 -1.97", "Hf -0.12 4.39 -0.02", "Se 1.81 3.56 1.84", "Se -0.41 2.65 -1.97", "Se -1.97 5.50 -1.55", "Hf 3.75 -2.30 -0.02", "Se 3.78 -4.46 -1.55", "Hf 5.83 1.06 0.20", "Se 5.64 -1.02 -1.45", "Hf 3.83 4.53 0.20", "Se 3.88 2.24 -1.28", "Se 1.94 5.39 -1.44", "Se -3.56 0.01 1.33", "Hf -3.81 -2.20 -0.18", "Se -1.78 -3.09 1.33"]}, "notes_on_the_results": {"doubts": ["The finer k-mesh moved r²SCAN+rVV10's binding energy from 2.83 to 3.44 eV, so it probably depends on the cell's size too. On that mesh the guest leaves a band partly filled, which at this coverage costs an energy that a lone atom wouldn't pay.", "The finer k-mesh moved r²SCAN+rVV10's barrier from 3.23 to 4.13 eV, so it probably depends on the cell's size too. On that mesh the guest leaves a band partly filled, which at this coverage costs an energy that a lone atom wouldn't pay."]}, "run_times": ["relaxation with r²SCAN+rVV10 in our DFT code (3 atoms): 8 s on 8 vCPUs (AMD EPYC).", "starting structures, relaxed by the learned potential PET-MAD-S 1.6 (47 atoms): 27 s on 4 vCPUs (AMD EPYC).", "r²SCAN+rVV10 relaxations in our DFT code, with searches for lower electronic states, 23 runs (47 to 48 atoms): 92 to 496 s each on 16 vCPUs (AMD EPYC, Intel Xeon).", "a search for resting places and paths, by the learned potential PET-MAD-S 1.6 (48 atoms): 524 s on 8 vCPUs (AMD EPYC).", "r²SCAN+rVV10 climbing elastic band in our DFT code, with a search for lower electronic states at its top, 3 runs (48 atoms): 855 to 1,826 s each on 16 vCPUs (AMD EPYC, Intel Xeon).", "single points in our DFT code, with searches for lower electronic states, by r²SCAN+rVV10, rev-vdW-DF2, RPBE, 5 runs (1 to 48 atoms): 48 to 1,320 s each on 16 vCPUs (AMD EPYC, Intel Xeon).", "HSE06+rVV10 single point in our DFT code, started from r²SCAN+rVV10's, with searches for lower electronic states, 3 runs (48 atoms): 29 to 50 s each on one H100.", "single points in our DFT code, with searches for lower electronic states, by r²SCAN+rVV10 (47 atoms): 1,361 s on 16 vCPUs (Intel Xeon).", "HSE06+rVV10 single point in our DFT code, started from r²SCAN+rVV10's, with searches for lower electronic states, 2 runs (1 to 47 atoms): 15 to 49 s each on one H200.", "r²SCAN+rVV10 relaxation of the solid metal in our DFT code (2 atoms): 16 s on 8 vCPUs (AMD EPYC)."]}